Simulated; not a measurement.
{"formula": "SrCa3Sn4O12", "space_group": "Pm", "property": "large polarons", "method": {"name": "r²SCAN, by Fröhlich's model and Feynman's solution of it, from the band masses, the Born charges and the vibrations at Γ", "program": "dft", "known_error": "In our tests on six simple semiconductors and halides, the electrons' coupling lay within 20% of the value that follows from measurements in five (listed by Devreese, arXiv:cond-mat/0004497) and was half of it in CuCl (whose measured phonon we took from memory), and holes, edges of d or f bands and compounds of Pb, Bi or Po weren't tested."}, "notes": ["Spin–orbit coupling is left out. Where an edge is made of the levels of Sn, other than s levels, it can change that carrier's mass severalfold, and the other values change with the mass.", "Masses are in electron masses, at the polar phonons' energy from each band edge, and α is the Fröhlich coupling. The model leaves out short-range forces, which can trap a carrier whatever its α.", "Here k is in the reciprocal vectors of the cell that is given.", "The remaining notes are on the crystal's structure and ground state.", "The gap in r²SCAN is typically 20 to 30% too narrow, by our tests."], "structure": {"cell": {"a": 5.567, "b": 7.949, "c": 5.7, "beta": 90.04}, "sites": [["Sr", "1a", -0.0007, 0, 0.0026], ["Ca", "1a", 0.474, 0, 0.4919], ["Ca", "1b", 0.5001, 0.5, 0.5897], ["Ca", "1b", 0.9777, 0.5, 0.0977], ["Sn", "2c", 0.4888, 0.2528, 0.0423], ["Sn", "2c", 0.9898, 0.252, 0.5448], ["O", "1a", 0.5668, 0, 0.0809], ["O", "1a", 0.8897, 0, 0.561], ["O", "1b", 0.0889, 0.5, 0.5109], ["O", "1b", 0.3877, 0.5, 1.0008], ["O", "2c", 0.1962, 0.2086, 0.2527], ["O", "2c", 0.2927, 0.1997, 0.7427], ["O", "2c", 0.6938, 0.305, 0.3367], ["O", "2c", 0.7903, 0.3024, 0.8414]], "relaxed_in": "r²SCAN", "starting_structure": "a calculated one from the Materials Project"}, "values": {"electron_frohlich_coupling": 1.83, "electron_polaron_binding_meV": 118, "electron_polaron_mass_m_e": 0.57, "hole_frohlich_coupling": 5.32, "hole_polaron_binding_meV": 361, "hole_polaron_mass_m_e": null, "mean_longitudinal_polar_phonon_meV": 63}, "ground_state": {"method": "r²SCAN", "program": "dft", "energy_above_hull_meV_per_atom": 8, "magnetic_order": "none"}, "notes_on_the_results": {"notes": ["ε∞ is 3.95 and ε₀ is 16.2, and 1/ε∞ − 1/ε₀, as a mean over directions, is 0.191. The longitudinal polar modes that screen most lie between 34 and 90 meV.", "Electrons, at Γ: the conductivity mass is 0.41, and α uses ⟨√m⟩² = 0.41. Summed over the polar modes, α is 1.83, and with a mean phonon of 63 meV the length √(ħ/2mω) is 12.2 Å. The polaron is bound by 118 meV, and its mass is 0.57.", "Holes, at the zone-boundary point k = (0.5, 0, −0.5): the conductivity mass is 3.3, and α uses ⟨√m⟩² = 3.4. Summed over the polar modes, α is 5.32, and with a mean phonon of 63 meV the length √(ħ/2mω) is 4.2 Å. The polaron is bound by 361 meV, and its mass is 17. With the band's anisotropy, the coupling is taken to add to the polaron's mass as α = 5.56 would in a round band. The polaron's mass counts as no value, since at so strong a coupling it rises steeply with any error in α, and the carrier may trap itself. Another valley at Γ, 0.13 eV further from the gap, is left out."]}, "run_times": {"this_property": ["r²SCAN DFPT Γ-point phonons, permittivity and Born charges with their ground state (20 atoms, 36 k-points, further k-points of its own for the field's response): 70 s on 16 vCPUs (Intel Xeon).", "r²SCAN single point with band energies, 2 runs (20 atoms, 36 k-points, bands at 105 k-points): 20 to 21 s each on 16 vCPUs (Intel Xeon).", "r²SCAN single point with band energies, 2 runs (20 atoms, 36 k-points, bands at 6 k-points): 19 to 21 s each on 4 vCPUs (Intel Xeon).", "Together these used 32 vCPU-minutes."]}}